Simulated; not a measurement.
{"formula": "Hg2GeO4", "space_group": "Fddd", "property": "point defect", "of": {"defect": "Ge on Hg's site"}, "method": {"name": "r²SCAN+rVV10 supercell at one k-point, searched from several starting structures in PBEsol, relaxed in VASP, given its energies by single points in our DFT code, corrected for its size, and set against HSE06's band edges", "program": "VASP 6.6.1 for the supercells' structures, with our DFT code for their energies, our DFT code for the band edges and the permittivity, and pydefect 0.10.1 for the correction", "known_error": "This sort of defect wasn't checked systematically, but donors' levels deeper than 0.1 eV were 0.4 eV from measured ones on average, and anion vacancies' 0.6 eV; formation energies were 0.5 eV off for Schottky and Frenkel pairs, nearly all in halides, and a like calculation of neutral oxygen vacancies was 0.8 eV off. All those tests but the oxygen vacancies' had VASP's energies for the supercells, and not our DFT code's. The cells weren't relaxed again in our DFT code, which would usually change the energies only slightly."}, "notes": ["Charges from +2 to 0 were calculated, in a supercell of 56 atoms whose images lie 10.2 Å apart. There, at one mean-value k-point, away from Γ, VASP relaxed eight defect structures with PBEsol, and then, with r²SCAN+rVV10, the best at each charge that the defect held. A relaxation stops, often at its first step in the second functional, once it is predicted to gain under 4 meV more in the first or 8 meV in the second, and that gain is counted. One that runs out of steps may have up to 50 meV left. The size correction (after Kumagai and Oba) uses a static permittivity of 8.8 to 14.6 by axis.", "Only the nearest neighbours are listed, so longer bonds may be left out.", "The remaining notes are on the crystal's structure and ground state.", "The gap in r²SCAN+rVV10 is typically 20 to 30% too narrow, by our tests."], "caution": "Some of these results are doubtful; see the notes after them.", "values": {"host_band_gap_eV": 2.29, "stable_charges": [2, 1, 0], "further_charges_may_be_stable": true, "transition_levels": [{"charges": "+2/+1", "above_valence_band_eV": 2.11, "below_conduction_band_eV": 0.18, "kind": "shallow donor"}, {"charges": "+1/0", "above_valence_band_eV": 2.24, "below_conduction_band_eV": 0.04, "kind": "shallow donor"}], "formation_energy_with_fermi_level_at_valence_band_top_eV": {"+2": -1.29, "+1": 0.81, "0": 3.06}, "formation_energy_with_fermi_level_in_mid_gap_eV": 0.99, "growth_for_these_energies": {"chemical_potentials_from_elements_at_0_K_eV": {"Ge": -3.93, "Hg": -0.01}, "in_equilibrium_with": ["the phases into which the crystal would decompose, in its place", "solid GeO₂ from the Materials Project", "solid HgO from the Materials Project", "solid Hg₆Ge₂O₇ (structure by analogy)"]}}, "structure": {"origin_choice": 2, "cell": {"a": 6.639, "b": 10.483, "c": 11.529}, "sites": [["Hg", "16f", 0.125, 0.4512, 0.125], ["Ge", "8a", 0.125, 0.125, 0.125], ["O", "32h", 0.0187, 0.268, 0.4584]], "relaxed_in": "r²SCAN+rVV10", "starting_structure": "a measured one from the Crystallography Open Database"}, "ground_state": {"method": "r²SCAN+rVV10", "program": "our DFT code", "energy_above_hull_meV_per_atom": 18, "magnetic_order": "none"}, "notes_on_the_results": {"notes": ["Aligned by the mean electrostatic potential, HSE06's valence-band top lies 0.64 eV below r²SCAN+rVV10's, and its conduction-band bottom 0.28 eV above r²SCAN+rVV10's, whose gap is 1.37 eV with the supercell's settings. These values leave out spin–orbit coupling, which hardly changes the ground state's gap. Unless it is said below, a deep level stays put while those edges move, so its depth changes by that edge's shift.", "The formation energies and levels are from single points in our DFT code with r²SCAN+rVV10, at the same k-point, on the structures that VASP relaxed: the perfect cell's and the defect's at charges of +2, +1 and 0. The elements' energies are our DFT code's too, as the chemical potentials are. The structures, the spins, the orbitals that decide which states count and the band masses are VASP's. So are r²SCAN's own gap and band edges above.", "The level (+2/+1) is shallow: no deeper state of its electron was found by a search that began in PBEsol, and a hydrogen-like model with a calculated band mass of 0.4 free-electron masses binds it by roughly 0.18 eV. The level (+1/0) is shallow: no deeper state of its electron was found by a search that began in PBEsol, and a hydrogen-like model with a calculated band mass of 0.4 free-electron masses binds it by roughly 0.045 eV.", "At a charge of +2, it has 5 O at 1.79 to 2.04 Å, where Hg had 2 O at 2.07 Å, and lies 0.7 Å off the site.", "At a charge of 0 it or the atoms near it can rearrange, but the best such structure that was found misses being stable by 0.65 eV where it comes nearest: it has 4 O at 2.01 to 2.21 Å, where Hg had 2 O at 2.07 Å, and lies 0.3 Å off the site.", "By these energies the crystal can't form from O₂ at 1000 K and 1 bar (−1.10 eV for O), so, of the growths that its competing phases allow, the one that needs the least of that gas is taken, whether or not it is the best. These energies put the crystal 18 meV per atom above its competing phases of other formulas, which is within the functional's error, so it is taken as level with them, which narrows the chemical potentials' range or fixes them.", "No run was made at a negative charge, since the search stops where PBEsol shows no level of the defect's own for more electrons, so such a state isn't ruled out.", "With the Fermi level less than 0.65 eV above the valence-band top its energy is below zero, so it would form until it had pushed the Fermi level back.", "The remaining notes are on the crystal's structure and ground state.", "Learned potentials relaxed some other structures of this formula and put them higher, and DFT didn't calculate them, so one may still be lower."]}, "run_times": {"this_property": ["Our DFT code, r²SCAN single point, 2 runs (14 atoms): 8 s (45 k-points) and 15 s (6×6×6 k-mesh) on 4 vCPUs (AMD EPYC).", "Our DFT code, r²SCAN single point with band energies, 3 runs (14 atoms): from 8 s (45 k-points, bands at 12 k-points) to 14 s (45 k-points, bands at 58 k-points) on 4 vCPUs (AMD EPYC), summing to 33 s.", "Our DFT code, HSE06 single point with band energies (14 atoms, 105 k-points, bands at 3 k-points): 2.0 min on 16 vCPUs (AMD EPYC).", "Our DFT code, r²SCAN DFPT Γ-point phonons, permittivity and Born charges with their ground state (14 atoms, 5×5×5 k-mesh, further k-points of its own for the field's response): 86 s on 16 vCPUs (AMD EPYC).", "pydefect, finite-size charge corrections, 7 runs: 1 to 3 s each on 4 vCPUs (AMD EPYC), summing to 14 s.", "Our DFT code, r²SCAN+rVV10 single point, 4 runs (56 atoms, 1 k-point): from 35 s (charged cell) to 99 s (spin-polarised, charged cell) on 4 vCPUs (Intel Xeon), summing to 4.2 min.", "Our DFT code, r²SCAN+rVV10 single point with band energies (14 atoms, 105 k-points, bands at 4 k-points): 27 s on 4 vCPUs (Intel Xeon).", "Its runs, timed or not, include those on the perfect crystal, and any on an element, but not those behind its hull of competing phases."]}}